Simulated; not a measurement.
{"formula": "C12H15NO8S", "space_group": "P2_1", "property": "refractive index and optical absorption", "method": {"name": "r²SCAN+rVV10 by independent particles, moved to HSE06's gap, without excitons, local fields, phonons or spin–orbit coupling", "program": "dft", "known_error": "In our tests on three crystals of molecules or rare-gas atoms the refractive index was 6 to 9% too high, partly because their relaxed cells are denser than the measured ones."}, "notes": ["The onsets rest on HSE06's gap, which is too narrow in such crystals, and leave out excitons, which lower a real edge and so take back much of that error, or reverse it. In our two tests, that gap lay 0.3 and 0.4 eV above the measured edge of absorption.", "Coordinates of k are in the reciprocal axes of the conventional cell.", "The remaining notes are on the crystal's structure and ground state.", "In a crystal of molecules, the gap in r²SCAN+rVV10 was typically 35 to 45% narrower than by G₀W₀ in our tests."], "structure": {"cell": {"a": 10.225, "b": 6.283, "c": 10.751, "beta": 97.76}, "sites": [["C", "2a", 0.0162, 0.0146, 0.1233], ["C", "2a", 0.0188, 0.2381, 0.1738], ["C", "2a", 0.1155, 0.4661, 0.5612], ["C", "2a", 0.1559, 0.2425, 0.8681], ["C", "2a", 0.1973, 0.6165, 0.854], ["C", "2a", 0.2038, 0.2784, 0.7419], ["C", "2a", 0.2398, 0.5881, 0.6175], ["C", "2a", 0.2679, 0.5, 0.7508], ["C", "2a", 0.2755, 0.6042, 0.3347], ["C", "2a", 0.2819, 0.4305, 0.4334], ["C", "2a", 0.3071, 0.6926, 0.9567], ["C", "2a", 0.3573, 0.235, 0.4037], ["H", "2a", 0.0255, 0.5593, 0.538], ["H", "2a", 0.0516, 0.3519, 0.1075], ["H", "2a", 0.0833, 0.2461, 0.2631], ["H", "2a", 0.0717, 0.1362, 0.8621], ["H", "2a", 0.2297, 0.7611, 0.6128], ["H", "2a", 0.2177, 0.739, 0.361], ["H", "2a", 0.2349, 0.1846, 0.9379], ["H", "2a", 0.2288, 0.5463, 0.2439], ["H", "2a", 0.2682, 0.1532, 0.7144], ["H", "2a", 0.2859, 0.8446, 0.9976], ["H", "2a", 0.3295, 0.572, 0.0295], ["H", "2a", 0.3152, 0.1671, 0.3136], ["H", "2a", 0.3541, 0.1162, 0.4773], ["H", "2a", 0.3752, 0.658, 0.3249], ["H", "2a", 0.4598, 0.2758, 0.3984], ["O", "2a", 0.0893, 0.3126, 0.6518], ["O", "2a", 0.1098, 0.904, 0.1063], ["O", "2a", 0.1136, 0.7829, 0.8051], ["O", "2a", 0.15, 0.369, 0.4527], ["O", "2a", 0.3405, 0.511, 0.5518], ["O", "2a", 0.4063, 0.493, 0.7959], ["O", "2a", 0.4335, 0.8876, 0.793], ["O", "2a", 0.4301, 0.1634, 0.0507], ["N", "2a", 0.1138, 0.4558, 0.8993], ["S", "2a", 0.4458, 0.7068, 0.8752]], "relaxed_in": "r²SCAN+rVV10", "starting_structure": "a measured one from the Crystallography Open Database"}, "values": {"refractive_index_at_long_wavelengths": 1.58, "electronic_permittivity": 2.5, "refractive_index_at_589_nm": 1.59, "refractive_index_at_589_nm_by_polarisation": {"at 3° from c": 1.57, "along b": 1.58, "nearly perpendicular to the bc plane": 1.64}, "birefringence_at_long_wavelengths": 0.066, "birefringence_at_589_nm": 0.071, "abbe_number": 68, "onset_of_direct_absorption_at_1_per_μm_eV": 6.55, "onset_above_band_gap_eV": 0.06, "onset_of_direct_absorption_at_10_per_μm_eV": 6.55, "direct_absorption_at_589_nm_per_μm": 0, "efficiency_of_an_ideal_solar_cell_0.5_μm_thick_by_direct_absorption_percent": 0.0}, "ground_state": {"method": "r²SCAN+rVV10", "program": "dft", "energy_above_hull_meV_per_atom": 269, "magnetic_order": "none"}, "notes_on_the_results": {"notes": ["Every transition is moved up by 1.28 eV, which makes the least direct gap 6.55 eV, as in HSE06. The band gap in HSE06 is 6.49 eV, and without phonons nothing is absorbed between the two.", "The transition across r²SCAN+rVV10's least direct gap, at a point near k = (0, 0.34, 0), is weak: its Kane energy 2|p|²/m is 0.21 eV, as a mean over polarisations. That is summed over the 2 transitions within about 0.03 eV of the lowest. The first transition at that point whose mean Kane energy is 1 eV or more lies 2.87 eV higher. But absorption is strong just above that gap, so the transition across the least direct gap doesn't describe the edge.", "Up to 14 eV, the mean ε₂, smoothed by 0.1 eV, has a peak of 0.78 at 7.0 eV."]}, "run_times": {"this_property": ["HSE06 single point with band energies (74 atoms, 12 k-points, bands at 7 k-points): 54 s on 32 vCPUs (Intel Xeon).", "r²SCAN+rVV10 single point with independent-particle optics (74 atoms, 24 k-points, 12-point k-mesh for the optics, 293 bands, k·p interpolation between the k-points): 45 s on 16 vCPUs (AMD EPYC).", "r²SCAN+rVV10 single point with independent-particle optics (74 atoms, 24 k-points, 1 k-point for the optics, 117 empty bands): 36 s on 16 vCPUs (AMD EPYC).", "Together these used 50 vCPU-minutes."]}}